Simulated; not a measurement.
{"property": "XPS core-level shifts at a defect", "host": "wurtzite ZnO", "formula": "ZnO", "space_group": "P6_3mc", "defect": "Ga on a site of Zn next to a vacancy of Zn", "symbol": "Ga_Zn–v_Zn(-1)", "charge": -1, "series": ["Core-level shifts of Ga in wurtzite ZnO", "Core-level shifts of the host's atoms around a guest on a site of Zn next to a vacancy of Zn in wurtzite ZnO"], "method": "Every value is calculated by DFT, and not measured, in the plane-wave PAW program VASP 6.6.1. The cell has 140 sites, on a lattice from r²SCAN in our DFT code, with one mean-value k-point, a cutoff of 410 eV, a finer grid for the density than usual and the PAW files Ga_d_GW, O and Zn. The start is the lowest state of this charge in an earlier search of many sites, shapes and spins, in r²SCAN and HSE06. Its relaxation is in the meta-GGA r²SCAN, as a closed shell. That state's bonds, charges and core levels are used to choose at most three atoms, within 5.5 Å of the defect. On that structure, r²SCAN, the screened hybrid HSE06 and the GGA PBEsol give each one's binding energy as the difference of two total energies (ΔSCF), without and with a whole core hole. Its electron leaves the cell, the valence electrons relax, and the atoms and the other core electrons are held. The hole has no spin, and there is no spin–orbit coupling. Such an energy holds a constant of the PAW file, so only its shift is given, from a reference in the same supercell. Our own code aligns each cell with the perfect one by its far atoms' core levels, and takes out the potential of a charged defect's images, as Kumagai and Oba's point charges (Phys. Rev. B 89, 195205) in the crystal's calculated static permittivity. Bader charges are from critic2, with the smooth valence density summed in the whole density's basins, so they can differ from all-electron ones. The warm-ups start from neutral atoms' density, which in a charged cell draws a harmless warning from VASP's mixer (BRMIX).", "definitions": "A positive shift is to a higher binding energy. It's that between two peaks of one sample, with one Fermi level, in the limit of few defects. A defect that moves the Fermi level also moves all the peaks together, which isn't counted. A charged defect's own potential is counted, with no screening by free carriers or by a nearby defect of the other sign. The initial-state part is from the Kohn–Sham core level in the ground state, and the screening part is the rest, which is negative where the electrons screen the hole better than at the reference. The final state is the one that an SCF with a closed shell reached, and there are no satellites, widths or intensities. Few atoms lie beside a dilute defect, so a shift doesn't show that its peak could be seen. A small v is a vacancy.", "lab_check": "This method missed its lab check, whose mark was a mean miss of 25%. On 36 shifts of a host's atom with one or two known bonds changed, r²SCAN's mean miss was 0.63 eV, or 56% of the measured shifts' mean size (59% in HSE06 and 52% in PBEsol). Of the 34 that were measured at 0.3 eV or more, it gave 33 the right sign and 1 almost no shift, but it gave the smaller shift of Si–H in silicon the wrong sign. All are lines of O, C, Si, Ge or As, so no metal's line was checked, and none was measured at a lone defect in a bulk crystal. They are of the same bond at a surface, at an interface or in a film, where its strain, screening and charge differ. Our shift was too large in 13 of the 14 where our defect was charged (mostly O–H), and too small in 15 of the 22 where it was neutral. On 6 shifts between two forms of a guest, mostly in heavily doped or implanted samples, r²SCAN's mean miss was 2.55 eV (89%), with every sign right. Most of that miss is from two shifts in SiO₂ between forms of opposite charge, which it made about 2.5 times too large.", "known_error": "In our tests in r²SCAN, a cell about twice as large moved 35 shifts at 16 charged defects by a mean 0.02 eV (1.5% of their mean size) and at most 0.08, and 12 shifts at 6 neutral ones by a mean 0.04 eV (6%) and at most 0.15, at a deep defect in silicon. A cutoff of 600 eV with harder PAW files for the light elements moved 20 shifts by a mean 0.01 eV (0.7%). Like atoms' core levels in the perfect cells differ by up to 0.04 eV, and mostly by under 0.01, so a shift of under 0.1 eV means little. Searching 61 defects again, with three times the random moves, found a lower state at 7 of their 183 stable charges (4%).", "lines": [{"line": "Ga 2p", "atom": "Ga1", "which": "the defect's own Ga", "neighbours_in_r²SCAN": "4 O at 1.81 to 1.89 Å", "Bader_charge_in_r²SCAN_e": 1.86, "against": "the line of Ga_Zn(+1) in the same crystal", "shift_eV": {"r²SCAN": -0.99, "HSE06": -1.02, "PBEsol": -0.95}, "agreement_between_methods": "The three methods agree on the sign. They span 0.07 eV, or 7% of their mean size.", "parts_in_r²SCAN_eV": {"initial_state": -1.01, "screening": 0.02}, "alignment_and_images_included_in_r²SCAN_eV": -0.78, "reference_sites_in_r²SCAN": [{"neighbours": "4 O at 1.87 to 1.88 Å", "Bader_charge_e": 1.86}]}, {"line": "O 1s", "atom": "O2", "which": "the O whose bonds the defect changes most, or one of several such, which is on or near a site of its own, 1.8 Å from the nearest part of the defect", "neighbours_in_r²SCAN": "1 Ga at 1.81 Å and 2 Zn at 1.92 to 1.93 Å", "Bader_charge_in_r²SCAN_e": -1.26, "against": "the line of O in the perfect crystal", "shift_eV": {"r²SCAN": -0.59, "HSE06": -0.58, "PBEsol": -0.59}, "agreement_between_methods": "The three methods agree on the sign. They span 0.01 eV, or 2% of their mean size.", "parts_in_r²SCAN_eV": {"initial_state": -0.8, "screening": 0.21}, "alignment_and_images_included_in_r²SCAN_eV": -0.37, "reference_sites_in_r²SCAN": [{"neighbours": "4 Zn at 1.97 to 1.98 Å", "Bader_charge_e": -1.27}]}, {"line": "O 1s", "atom": "O6", "which": "of the O at and around the defect, the one with the largest initial-state shift, which is on or near a site of its own, 2.1 Å from the nearest part of the defect", "neighbours_in_r²SCAN": "3 Zn at 1.88 to 1.89 Å", "Bader_charge_in_r²SCAN_e": -1.24, "against": "the line of O in the perfect crystal", "shift_eV": {"r²SCAN": -1.47, "HSE06": -1.53, "PBEsol": -1.41}, "agreement_between_methods": "The three methods agree on the sign. They span 0.12 eV, or 8% of their mean size.", "parts_in_r²SCAN_eV": {"initial_state": -1.52, "screening": 0.05}, "alignment_and_images_included_in_r²SCAN_eV": -0.36, "reference_sites_in_r²SCAN": [{"neighbours": "4 Zn at 1.97 to 1.98 Å", "Bader_charge_e": -1.27}]}], "structure_in_r²SCAN": {"shape": "One Ga lies on a 4-fold site of Zn, with 4 O at 1.81 to 1.89 Å. A 4-fold site of Zn is empty, 3.19 Å from the Ga.", "largest_force_eV_per_Å": 0.03, "triplet_above_the_closed_shell_at_this_structure_and_k_point_eV": 1.97, "nearest_and_most_shifted_atoms": {"columns": "atom, x, y and z (Å from the defect's middle), Bader charge (e), and initial-state shift (eV; Ga 2p, O 1s and Zn 2p) from its own site in the perfect crystal, or for one of the defect's own atoms from its reference", "rows": ["Ga1 -0.807 0.469 -1.294 +1.86 -1.01", "O2 -0.995 0.581 0.500 -1.26 -0.80", "O3 0.712 -0.412 -1.941 -1.28 +0.21", "O4 -2.342 -0.426 -1.943 -1.29 +0.24", "O5 -0.802 2.245 -1.943 -1.29 +0.24", "O6 2.559 0.553 0.626 -1.24 -1.52", "O7 0.803 -2.498 0.612 -1.24 -1.52", "O8 0.805 -0.465 3.580 -1.25 -1.51", "Zn9 2.413 0.461 -1.249 +1.27 -0.45", "Zn10 0.808 -2.324 -1.262 +1.27 -0.44", "Zn11 0.807 -2.329 3.854 +1.28 -0.66", "Zn12 2.420 0.467 3.852 +1.28 -0.65", "Zn13 -2.397 -0.468 1.298 +1.28 -0.43", "Zn14 -0.793 2.320 1.302 +1.28 -0.42", "Zn15 -0.804 0.463 3.886 +1.27 -0.63", "Zn16 3.998 -0.466 1.301 +1.27 -0.68", "Zn17 2.402 -3.233 1.296 +1.27 -0.66"]}, "references": {"Ga_Zn(+1)": "One Ga lies on a 4-fold site of Zn, with 4 O at 1.87 to 1.88 Å."}, "primitive_cell_Å": ["3.2354 0.0000 0.0000", "-1.6177 2.8020 0.0000", "0.0000 0.0000 5.2115"], "supercell_matrix": [[2, 4, -1], [1, -3, -1], [-4, -3, -1]], "nearest_image_Å": 12.4}, "run_times": ["r²SCAN relaxation in VASP, with core levels and a triplet's single point, 2 runs (139 to 140 atoms): 757 to 904 s each on 16 vCPUs (AMD EPYC, Intel Xeon).", "r²SCAN relaxation of the perfect cell in VASP, with core levels (140 atoms): 606 s on 16 vCPUs (AMD EPYC).", "r²SCAN single point in VASP, and its Bader charges in critic2, 3 runs (139 to 140 atoms): 355 to 557 s each on 16 vCPUs (AMD EPYC).", "r²SCAN single points without a core hole and with each, in VASP, from a semilocal warm-up, 3 runs (139 to 140 atoms): 531 to 1,467 s each on 16 vCPUs (AMD EPYC).", "HSE06 single point without a core hole, in VASP, from a semilocal warm-up, 3 runs (139 to 140 atoms): 999 to 2,155 s each on 16 vCPUs (AMD EPYC, Intel Xeon).", "HSE06 single point with a core hole, in VASP, from a semilocal warm-up, 5 runs (139 to 140 atoms): 1,401 to 2,096 s each on 16 vCPUs (AMD EPYC, Intel Xeon).", "PBEsol single points without a core hole and with each, in VASP, from a semilocal warm-up, 3 runs (139 to 140 atoms): 320 to 719 s each on 16 vCPUs (AMD EPYC, Intel Xeon).", "PBEsol single point without a core hole, in VASP, from a semilocal warm-up (140 atoms): 241 s on 16 vCPUs (AMD EPYC)."]}